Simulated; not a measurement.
{"material": "Pt₂Ga₃ on AlGaN₂(0001)", "family": "contacts to nitride semiconductors", "design": {"semiconductor": "AlGaN2", "face": "(0001)", "contact": "Pt2Ga3"}, "name": "Pt₂Ga₃ on AlGaN₂(0001)", "semiconductor": "AlGaN2", "semiconductor_face": "(0001)", "contact": "Pt2Ga3", "contact_structure": "relaxed from COD 7221119", "contact_space_group": "P-3m1", "spin": "none, so any magnetic order is left out", "terminating_element": null, "segregated_element": null, "method": "Periodic cells of alternating semiconductor and contact, each with two interfaces and its own orientation of the contact, which takes the strain. The learned potential PET-MAD chose each cell's endings and arrangement. Our DFT code then relaxed all but the semiconductor's middle in r²SCAN (PAW, 480 eV). A barrier joins r²SCAN's Fermi level to the bulk's HSE06 band edges through the electrostatic potential in that middle, with spin–orbit coupling in the valence edge. It is the named face's, and the interface energy is the mean of that face's and the opposite one's. The interface energy is against the bulk semiconductor and the strained contact, whose strain energy is the learned potential's, at the chemical potentials given, which are in the middle of any range that is left free, and against the pure element for any added atoms. That with no reservoir has each cell at the potentials that favour it least, of those that the two crystals allow with the difference between the two mixed elements held as given. A relaxation has settled once its forces are under 0.12 eV/Å and the next step promises under 0.03 eV, or once they are under 0.35 eV/Å and two steps have gained under 0.03 eV.", "check_against_measurements": {"summary": "This method failed its comparison with measurements on such contacts. Against published electron barriers of 13 contacts on GaN and AlN, it was 1.16 eV off (root mean square), though studies of n-type and p-type layers differ by more than that among themselves. Within one study, the difference between two contacts was 1.00 eV off, which is worse than the 0.42 eV of predicting none. AlGaN₂, BN, most compounds and interface energies are unchecked. That comparison came before the search was made to favour stoichiometric faces, and a rerun of most of its cases was still worse than predicting none. The calculated gaps of GaN and AlN are 3.15 and 5.61 eV, against a measured 3.43 (Liu et al., MRS Proceedings) and 6.02 (Physical Review B 82, 075208, 2010). So these values are this method's, and aren't known to be a real contact's.", "properties": {}}, "notes": ["across this face the ordered alloy is a stack of pure planes, and each face is tried with only three of its four endings, so which parent compound's layer the contact meets, and a surplus of up to a plane, needn't be a preference", "on this polar face the barrier is rough, as the potential's slope in the semiconductor's middle is followed in a straight line to the face", "every interface is clean and at 0 K; the search lets the outer 3 to 4 Å of each crystal mix, which for a reactive metal can take up most or all of the contact, as that may be only 11 Å thick", "the search is short and can miss the lowest arrangement, and the barriers have no image lowering or band bending", "the k-mesh is shifted to leave out the zone's centre, so states at a band's very edge aren't sampled; a negative barrier means that the Fermi level lies in the band, and its size is rough", "VASP supplied the band edges' small steps from the k-mesh to the true extrema, and the spin–orbit shift", "the two mixed elements' chemical potentials differ as the energies of formation of AlN and GaN do, or as nearly as the contact allows", "in choosing the cells, any more or less N than a stoichiometric face has was priced at whichever end of the semiconductor's range of chemical potentials favours it least", "AlGaN₂ is an ordered crystal, which stands for the alloy with equal parts", "the search could add or remove outer atoms, so the element that meets the contact needn't be the one that usually ends this face"], "electron_barrier_eV": 1.77, "hole_barrier_eV": 2.42, "hse06_band_gap_eV": 4.18, "interface_energy_J_per_m2": 1.45, "interface_energy_with_no_reservoir_J_per_m2": 1.47, "values_are": "means over the cells", "cells_without_a_result": 0, "barrier_standard_error_eV": 0.14, "barrier_standard_error_is": "from the 0.27 eV by which such a contact's cells usually scatter", "chemical_potentials_against_the_elements_eV": {"Al": -2.49, "Ga": -0.54, "N": -0.76, "Pt": -0.8}, "cells": [{"contact_face": "(0001)", "contact_strains_percent": [-2.0, -2.0], "area_angstrom2": 60.0, "formula": "Al28Ga70N63Pt23", "electron_barrier_eV": 1.93, "hole_barrier_eV": 2.26, "interface_energy_J_per_m2": 1.42, "rough_electron_barrier_at_the_opposite_face_eV": 1.9, "k_mesh": [4, 4, 1], "largest_force_eV_per_angstrom": 0.098, "relaxation_settled": true, "thickest_mixed_layer_angstrom": 0.0, "contact_atoms": 58, "contact_atoms_over_3.6_angstrom_from_the_semiconductors": 44, "structure_from_the_learned_potential": {"lattice_angstrom": [[-1.573, 8.172, 0.0], [-6.291, -5.448, 0.0], [-0.107, -2.894, 39.691]], "species": ["Pt", "Pt", "Pt", "Pt", "Ga", "Ga", "Ga", "Ga", "Ga", "Ga", "Ga", "N", "N", "N", "N", "N", "N", "N", "Ga", "Ga", "Ga", "Ga", "Ga", "Ga", "Ga", "N", "N", "N", "N", "N", "N", "N", "Al", "Al", "Al", "Al", "Al", "Al", "Al", "N", "N", "N", "N", "N", "N", "N", "Ga", "Ga", "Ga", "Ga", "Ga", "Ga", "Ga", "N", "N", "N", "N", "N", "N", "N", "Al", "Al", "Al", "Al", "Al", "Al", "Al", "N", "N", "N", "N", "N", "N", "N", "Ga", "Ga", "Ga", "Ga", "Ga", "Ga", "Ga", "N", "N", "N", "N", "N", "N", "N", "Al", "Al", "Al", "Al", "Al", "Al", "Al", "N", "N", "N", "N", "N", "N", "N", "Ga", "Ga", "Ga", "Ga", "Ga", "Ga", "Ga", "N", "N", "N", "N", "N", "N", "N", "Al", "Al", "Al", "Al", "Al", "Al", "Al", "N", "N", "N", "N", "N", "N", "N", "Ga", "Ga", "Ga", "Ga", "Ga", "Ga", "Ga", "Pt", "Pt", "Pt", "Ga", "Ga", "Ga", "Ga", "Pt", "Pt", "Pt", "Pt", "Ga", "Ga", "Ga", "Ga", "Ga", "Ga", "Ga", "Ga", "Pt", "Pt", "Pt", "Pt", "Ga", "Ga", "Ga", "Ga", "Pt", "Pt", "Pt", "Pt", "Ga", "Ga", "Ga", "Ga", "Ga", "Ga", "Ga", "Ga", "Pt", "Pt", "Pt", "Pt", "Ga", "Ga", "Ga", "Ga"], "cartesian_positions_angstrom": [[-1.592, 1.05, -14.295], [-4.656, -1.201, -14.13], [-1.624, 6.659, -13.859], [-4.693, 4.478, -13.906], [-3.413, 0.363, -12.631], [-6.364, -0.18, -12.522], [-1.331, 2.84, -12.51], [-6.216, -5.071, -12.411], [-2.955, 5.232, -12.402], [-4.753, 2.53, -12.449], [-4.851, -2.873, -12.337], [-3.15, 0.009, -10.645], [-6.288, -0.017, -10.552], [-6.302, -5.419, -10.493], [-3.126, 5.424, -10.498], [-1.572, 2.705, -10.512], [-4.736, 2.723, -10.49], [-4.71, -2.716, -10.429], [-1.595, -0.9, -9.92], [-4.696, -0.88, -9.875], [-6.31, 1.801, -9.865], [-3.146, 1.804, -9.872], [-4.708, 4.529, -9.831], [-1.55, 4.518, -9.828], [-6.3, -3.621, -9.784], [-1.582, -0.907, -7.94], [-4.712, -0.899, -7.915], [-6.299, 1.808, -7.91], [-3.144, 1.81, -7.912], [-1.566, 4.536, -7.889], [-4.713, 4.537, -7.887], [-6.293, -3.629, -7.857], [-4.721, 2.717, -7.321], [-3.144, 5.454, -7.321], [-0.008, -0.009, -7.318], [-4.711, -2.717, -7.31], [-3.142, -0.0, -7.319], [-6.285, 0.0, -7.31], [-1.581, 2.722, -7.298], [-4.717, -2.72, -5.426], [-6.289, -0.001, -5.428], [-3.144, -0.0, -5.433], [-4.721, 2.722, -5.434], [-0.004, -0.004, -5.432], [-1.579, 2.725, -5.419], [-3.145, 5.452, -5.434], [-6.291, -3.633, -4.758], [-1.574, 4.543, -4.754], [-4.716, -0.906, -4.753], [-6.292, 1.816, -4.756], [-1.574, -0.908, -4.753], [-3.15, 1.815, -4.754], [-4.717, 4.54, -4.759], [-6.291, -3.632, -2.798], [-1.573, 4.54, -2.798], [-4.718, -0.908, -2.798], [-6.291, 1.816, -2.798], [-1.573, -0.908, -2.798], [-3.145, 1.816, -2.798], [-4.718, 4.54, -2.798], [-4.718, -2.724, -2.226], [-6.291, 0.0, -2.226], [-3.145, 0.0, -2.226], [-4.718, 2.724, -2.226], [0.0, 0.0, -2.226], [-1.573, 2.724, -2.226], [-3.145, 5.448, -2.226], [-4.718, -2.724, -0.334], [-6.291, 0.0, -0.334], [-3.145, 0.0, -0.334], [-4.718, 2.724, -0.334], [0.0, 0.0, -0.334], [-1.573, 2.724, -0.334], [-3.145, 5.448, -0.334], [-6.291, -3.632, 0.334], [-1.573, 4.54, 0.334], [-4.718, -0.908, 0.334], [-6.291, 1.816, 0.334], [-1.573, -0.908, 0.334], [-3.145, 1.816, 0.334], [-4.718, 4.54, 0.334], [-6.291, -3.632, 2.3], [-1.573, 4.54, 2.3], [-4.718, -0.908, 2.3], [-6.291, 1.816, 2.3], [-1.573, -0.908, 2.3], [-3.145, 1.816, 2.3], [-4.718, 4.54, 2.3], [-4.718, -2.724, 2.872], [-6.291, 0.0, 2.872], [-3.145, 0.0, 2.872], [-4.718, 2.724, 2.872], [0.0, 0.0, 2.872], [-1.573, 2.724, 2.872], [-3.145, 5.448, 2.872], [-4.721, -2.722, 4.769], [-6.298, -0.006, 4.779], [-3.146, 0.001, 4.77], [-4.716, 2.726, 4.769], [-0.001, -0.002, 4.769], [-1.578, 2.733, 4.779], [-3.137, 5.448, 4.779], [-6.296, -3.633, 5.412], [-1.574, 4.541, 5.45], [-4.717, -0.906, 5.424], [-6.287, 1.814, 5.412], [-1.575, -0.905, 5.424], [-3.147, 1.815, 5.424], [-4.718, 4.546, 5.412], [-6.31, -3.645, 7.377], [-6.269, 1.807, 7.378], [-4.72, 4.564, 7.378], [-4.712, -0.911, 7.396], [-3.151, 1.813, 7.398], [-1.572, -0.9, 7.397], [-1.573, 4.541, 7.488], [-4.745, -2.735, 7.928], [-4.715, 2.753, 7.93], [-7.839, 2.708, 7.93], [-1.582, 2.683, 7.968], [-3.177, 5.478, 7.968], [-6.249, 0.013, 7.967], [-3.145, 0.001, 7.974], [-4.812, -2.767, 9.802], [-4.712, 2.827, 9.805], [-7.778, 2.668, 9.805], [-3.147, 0.001, 9.876], [-1.613, 2.683, 9.928], [-3.163, 5.505, 9.928], [-6.237, -0.012, 9.926], [-1.574, 4.541, 10.19], [-4.792, 4.618, 10.584], [-6.322, -3.731, 10.586], [-6.189, 1.84, 10.587], [-3.252, 1.822, 10.588], [-4.672, -1.001, 10.587], [-1.516, -0.816, 10.587], [-4.011, -2.292, 12.751], [-0.732, 0.399, 12.751], [-4.694, 1.872, 12.755], [-3.14, -0.009, 13.076], [-7.05, 1.268, 13.413], [-3.874, 4.142, 13.411], [-6.382, -2.702, 13.427], [-5.498, -0.5, 14.387], [-2.403, 2.287, 14.378], [-3.105, 6.37, 14.356], [-6.292, 3.628, 14.448], [-1.572, 4.535, 15.321], [-3.893, -2.284, 15.416], [-0.798, 0.48, 15.409], [-4.746, 1.793, 15.428], [-2.37, 2.276, 16.893], [-5.506, -0.464, 16.899], [-3.128, 6.342, 16.873], [-6.284, 3.626, 16.931], [-0.796, 0.435, 17.92], [-3.909, -2.272, 17.935], [-1.58, 4.538, 17.893], [-4.716, 1.81, 17.967], [-3.146, 0.003, 18.869], [-6.292, -2.736, 18.784], [-3.917, 4.085, 18.912], [-7.088, 1.343, 18.891], [-2.306, 2.267, 19.8], [-5.511, -0.508, 19.774], [-3.162, 6.38, 19.782], [-6.315, 3.641, 19.776], [-0.776, 0.452, 20.865], [-3.944, -2.296, 20.843], [-1.581, 4.551, 20.801], [-4.704, 1.788, 20.704], [-2.298, 2.232, 22.387], [-5.503, -0.546, 22.36], [-3.188, 6.377, 22.331], [-6.29, 3.59, 22.359], [-0.753, 0.374, 23.424], [-3.886, -2.35, 23.367], [-1.636, 4.614, 23.283], [-4.682, 1.746, 23.128], [-3.203, 0.007, 24.462], [-6.329, -2.674, 24.194], [-3.971, 3.891, 24.508], [-7.01, 1.37, 24.383]]}, "structure_relaxed_in_r2scan": {"lattice_angstrom": [[-1.573, 8.172, 0.0], [-6.291, -5.448, 0.0], [-0.009, -2.946, 39.746]], "species": ["Pt", "Pt", "Pt", "Pt", "Ga", "Ga", "Ga", "Ga", "Ga", "Ga", "Ga", "N", "N", "N", "N", "N", "N", "N", "Ga", "Ga", "Ga", "Ga", "Ga", "Ga", "Ga", "N", "N", "N", "N", "N", "N", "N", "Al", "Al", "Al", "Al", "Al", "Al", "Al", "N", "N", "N", "N", "N", "N", "N", "Ga", "Ga", "Ga", "Ga", "Ga", "Ga", "Ga", "N", "N", "N", "N", "N", "N", "N", "Al", "Al", "Al", "Al", "Al", "Al", "Al", "N", "N", "N", "N", "N", "N", "N", "Ga", "Ga", "Ga", "Ga", "Ga", "Ga", "Ga", "N", "N", "N", "N", "N", "N", "N", "Al", "Al", "Al", "Al", "Al", "Al", "Al", "N", "N", "N", "N", "N", "N", "N", "Ga", "Ga", "Ga", "Ga", "Ga", "Ga", "Ga", "N", "N", "N", "N", "N", "N", "N", "Al", "Al", "Al", "Al", "Al", "Al", "Al", "N", "N", "N", "N", "N", "N", "N", "Ga", "Ga", "Ga", "Ga", "Ga", "Ga", "Ga", "Pt", "Pt", "Pt", "Ga", "Ga", "Ga", "Ga", "Pt", "Pt", "Pt", "Pt", "Ga", "Ga", "Ga", "Ga", "Ga", "Ga", "Ga", "Ga", "Pt", "Pt", "Pt", "Pt", "Ga", "Ga", "Ga", "Ga", "Pt", "Pt", "Pt", "Pt", "Ga", "Ga", "Ga", "Ga", "Ga", "Ga", "Ga", "Ga", "Pt", "Pt", "Pt", "Pt", "Ga", "Ga", "Ga", "Ga"], "cartesian_positions_angstrom": [[-1.617, 1.088, -14.243], [-4.72, -1.278, -14.134], [-1.596, 6.753, -13.867], [-4.61, 4.487, -13.902], [-3.453, 0.342, -12.656], [-6.356, -0.112, -12.534], [-1.358, 2.894, -12.509], [-6.238, -5.056, -12.359], [-2.874, 5.24, -12.416], [-4.819, 2.537, -12.449], [-4.772, -2.94, -12.333], [-3.155, -0.0, -10.642], [-6.285, -0.013, -10.536], [-6.305, -5.415, -10.444], [-3.112, 5.431, -10.492], [-1.565, 2.706, -10.491], [-4.732, 2.717, -10.471], [-4.703, -2.723, -10.419], [-1.6, -0.902, -9.921], [-4.696, -0.883, -9.883], [-6.308, 1.8, -9.857], [-3.143, 1.793, -9.886], [-4.691, 4.526, -9.842], [-1.545, 4.52, -9.828], [-6.298, -3.615, -9.774], [-1.585, -0.908, -7.923], [-4.712, -0.899, -7.904], [-6.298, 1.808, -7.89], [-3.144, 1.808, -7.904], [-1.565, 4.537, -7.875], [-4.709, 4.537, -7.879], [-6.29, -3.626, -7.84], [-4.719, 2.717, -7.327], [-3.143, 5.455, -7.323], [-0.01, -0.009, -7.322], [-4.706, -2.716, -7.314], [-3.143, -0.001, -7.321], [-6.283, -0.002, -7.312], [-1.582, 2.722, -7.303], [-4.714, -2.721, -5.419], [-6.287, -0.002, -5.419], [-3.144, -0.0, -5.424], [-4.719, 2.721, -5.427], [-0.002, -0.004, -5.425], [-1.578, 2.724, -5.413], [-3.143, 5.451, -5.425], [-6.29, -3.633, -4.765], [-1.572, 4.541, -4.76], [-4.715, -0.908, -4.758], [-6.291, 1.816, -4.762], [-1.573, -0.908, -4.759], [-3.149, 1.814, -4.759], [-4.715, 4.539, -4.764], [-6.291, -3.632, -2.798], [-1.573, 4.54, -2.798], [-4.718, -0.908, -2.798], [-6.291, 1.816, -2.798], [-1.573, -0.908, -2.798], [-3.145, 1.816, -2.798], [-4.718, 4.54, -2.798], [-4.718, -2.724, -2.226], [-6.291, 0.0, -2.226], [-3.145, 0.0, -2.226], [-4.718, 2.724, -2.226], [0.0, 0.0, -2.226], [-1.573, 2.724, -2.226], [-3.145, 5.448, -2.226], [-4.718, -2.724, -0.334], [-6.291, 0.0, -0.334], [-3.145, 0.0, -0.334], [-4.718, 2.724, -0.334], [0.0, 0.0, -0.334], [-1.573, 2.724, -0.334], [-3.145, 5.448, -0.334], [-6.291, -3.632, 0.334], [-1.573, 4.54, 0.334], [-4.718, -0.908, 0.334], [-6.291, 1.816, 0.334], [-1.573, -0.908, 0.334], [-3.145, 1.816, 0.334], [-4.718, 4.54, 0.334], [-6.291, -3.632, 2.3], [-1.573, 4.54, 2.3], [-4.718, -0.908, 2.3], [-6.291, 1.816, 2.3], [-1.573, -0.908, 2.3], [-3.145, 1.816, 2.3], [-4.718, 4.54, 2.3], [-4.718, -2.724, 2.872], [-6.291, 0.0, 2.872], [-3.145, 0.0, 2.872], [-4.718, 2.724, 2.872], [0.0, 0.0, 2.872], [-1.573, 2.724, 2.872], [-3.145, 5.448, 2.872], [-4.724, -2.723, 4.759], [-6.298, -0.009, 4.767], [-3.148, 0.001, 4.759], [-4.718, 2.727, 4.758], [-0.002, -0.005, 4.759], [-1.582, 2.734, 4.767], [-3.138, 5.448, 4.768], [-6.302, -3.634, 5.413], [-1.575, 4.541, 5.459], [-4.718, -0.907, 5.429], [-6.286, 1.81, 5.416], [-1.578, -0.906, 5.429], [-3.15, 1.814, 5.431], [-4.719, 4.547, 5.417], [-6.321, -3.648, 7.357], [-6.269, 1.803, 7.362], [-4.725, 4.567, 7.363], [-4.717, -0.911, 7.382], [-3.16, 1.814, 7.386], [-1.579, -0.9, 7.383], [-1.578, 4.541, 7.468], [-4.756, -2.739, 7.933], [-4.723, 2.759, 7.945], [-7.84, 2.705, 7.933], [-1.592, 2.679, 7.984], [-3.183, 5.483, 7.986], [-6.25, 0.011, 7.988], [-3.152, 0.001, 7.989], [-4.836, -2.777, 9.779], [-4.722, 2.844, 9.803], [-7.768, 2.657, 9.781], [-3.153, 0.002, 9.873], [-1.634, 2.678, 9.92], [-3.167, 5.519, 9.927], [-6.23, -0.026, 9.93], [-1.581, 4.539, 10.198], [-4.807, 4.637, 10.6], [-6.337, -3.739, 10.601], [-6.19, 1.831, 10.607], [-3.28, 1.821, 10.612], [-4.66, -1.031, 10.619], [-1.506, -0.791, 10.61], [-3.997, -2.276, 12.757], [-0.754, 0.421, 12.747], [-4.681, 1.852, 12.777], [-3.135, -0.015, 13.159], [-7.035, 1.32, 13.422], [-3.898, 4.158, 13.415], [-6.352, -2.711, 13.427], [-5.502, -0.492, 14.454], [-2.398, 2.368, 14.397], [-3.057, 6.385, 14.402], [-6.274, 3.642, 14.474], [-1.557, 4.571, 15.36], [-3.861, -2.275, 15.402], [-0.782, 0.52, 15.387], [-4.743, 1.807, 15.447], [-2.364, 2.307, 16.911], [-5.507, -0.473, 16.946], [-3.119, 6.357, 16.911], [-6.277, 3.623, 16.956], [-0.798, 0.488, 17.874], [-3.901, -2.268, 17.907], [-1.571, 4.566, 17.943], [-4.691, 1.822, 17.988], [-3.124, -0.003, 18.884], [-6.287, -2.727, 18.824], [-3.924, 4.091, 18.891], [-7.092, 1.371, 18.886], [-2.319, 2.246, 19.858], [-5.492, -0.519, 19.81], [-3.171, 6.364, 19.82], [-6.334, 3.631, 19.82], [-0.789, 0.439, 20.895], [-3.946, -2.292, 20.882], [-1.562, 4.535, 20.811], [-4.713, 1.783, 20.746], [-2.326, 2.216, 22.415], [-5.486, -0.549, 22.394], [-3.149, 6.319, 22.344], [-6.291, 3.559, 22.361], [-0.754, 0.347, 23.467], [-3.852, -2.396, 23.429], [-1.589, 4.583, 23.302], [-4.706, 1.756, 23.19], [-3.168, -0.061, 24.479], [-6.278, -2.729, 24.272], [-3.898, 3.893, 24.645], [-6.992, 1.361, 24.445]]}}, {"contact_face": "(0001)", "contact_strains_percent": [-2.0, -2.0], "area_angstrom2": 60.0, "formula": "Al28Ga69N63Pt23", "electron_barrier_eV": 1.72, "hole_barrier_eV": 2.46, "interface_energy_J_per_m2": 1.47, "rough_electron_barrier_at_the_opposite_face_eV": 1.75, "k_mesh": [4, 4, 1], "largest_force_eV_per_angstrom": 0.076, "relaxation_settled": true, "thickest_mixed_layer_angstrom": 0.0, "contact_atoms": 57, "contact_atoms_over_3.6_angstrom_from_the_semiconductors": 43, "structure_from_the_learned_potential": {"lattice_angstrom": [[-1.573, 8.172, 0.0], [-6.291, -5.448, 0.0], [1.584, 0.006, 39.109]], "species": ["Pt", "Pt", "Pt", "Ga", "Ga", "Ga", "Pt", "Ga", "Ga", "Ga", "N", "N", "N", "N", "N", "N", "N", "Ga", "Ga", "Ga", "Ga", "Ga", "Ga", "Ga", "N", "N", "N", "N", "N", "N", "N", "Al", "Al", "Al", "Al", "Al", "Al", "Al", "N", "N", "N", "N", "N", "N", "N", "Ga", "Ga", "Ga", "Ga", "Ga", "Ga", "Ga", "N", "N", "N", "N", "N", "N", "N", "Al", "Al", "Al", "Al", "Al", "Al", "Al", "N", "N", "N", "N", "N", "N", "N", "Ga", "Ga", "Ga", "Ga", "Ga", "Ga", "Ga", "N", "N", "N", "N", "N", "N", "N", "Al", "Al", "Al", "Al", "Al", "Al", "Al", "N", "N", "N", "N", "N", "N", "N", "Ga", "Ga", "Ga", "Ga", "Ga", "Ga", "Ga", "N", "N", "N", "N", "N", "N", "N", "Al", "Al", "Al", "Al", "Al", "Al", "Al", "N", "N", "N", "N", "N", "N", "N", "Ga", "Ga", "Ga", "Ga", "Ga", "Ga", "Ga", "Pt", "Pt", "Pt", "Ga", "Ga", "Ga", "Ga", "Pt", "Pt", "Pt", "Pt", "Ga", "Ga", "Ga", "Ga", "Ga", "Ga", "Ga", "Ga", "Pt", "Pt", "Pt", "Pt", "Ga", "Ga", "Ga", "Ga", "Pt", "Pt", "Pt", "Pt", "Ga", "Ga", "Ga", "Ga", "Ga", "Ga", "Ga", "Ga", "Pt", "Pt", "Pt", "Pt", "Ga", "Ga", "Ga", "Ga"], "cartesian_positions_angstrom": [[-4.714, 0.057, -13.842], [-2.319, 6.776, -13.844], [-5.569, 4.056, -13.843], [-2.62, 0.262, -12.495], [-5.204, -2.4, -12.492], [-3.187, 4.867, -12.493], [-1.572, 2.73, -12.544], [-6.161, -5.01, -12.413], [-6.739, -0.112, -12.41], [-4.403, 2.39, -12.412], [-4.752, -2.667, -10.56], [-3.181, 5.39, -10.56], [-3.08, -0.0, -10.561], [-6.246, -5.397, -10.508], [-6.36, 0.013, -10.507], [-4.697, 2.658, -10.508], [-1.572, 2.724, -10.443], [-1.541, -0.945, -9.91], [-4.703, -0.861, -9.91], [-4.767, 4.529, -9.909], [-6.291, 1.816, -9.847], [-6.277, -3.594, -9.802], [-1.614, 4.533, -9.802], [-3.119, 1.785, -9.804], [-1.563, -0.92, -7.938], [-4.733, 4.537, -7.937], [-4.713, -0.895, -7.938], [-6.29, 1.815, -7.9], [-6.289, -3.627, -7.871], [-1.579, 4.537, -7.871], [-3.14, 1.811, -7.872], [-3.159, 5.446, -7.322], [-4.714, -2.712, -7.322], [-3.137, -0.011, -7.322], [-4.722, 2.728, -7.316], [-1.574, 8.166, -7.316], [-6.285, 0.001, -7.316], [-1.573, 2.724, -7.283], [-4.716, -2.719, -5.436], [-6.288, 0.0, -5.432], [-3.144, -0.005, -5.436], [-4.721, 2.728, -5.432], [-0.003, -0.002, -5.432], [-1.574, 2.724, -5.41], [-3.152, 5.449, -5.436], [-6.287, -3.632, -4.756], [-1.575, 4.545, -4.756], [-4.717, -0.907, -4.755], [-6.292, 1.817, -4.757], [-1.574, -0.909, -4.755], [-3.15, 1.813, -4.756], [-4.72, 4.542, -4.755], [-6.291, -3.632, -2.798], [-1.573, 4.54, -2.798], [-4.718, -0.908, -2.798], [-6.291, 1.816, -2.798], [-1.573, -0.908, -2.798], [-3.145, 1.816, -2.798], [-4.718, 4.54, -2.798], [-4.718, -2.724, -2.226], [-6.291, 0.0, -2.226], [-3.145, 0.0, -2.226], [-4.718, 2.724, -2.226], [0.0, 0.0, -2.226], [-1.573, 2.724, -2.226], [-3.145, 5.448, -2.226], [-4.718, -2.724, -0.334], [-6.291, 0.0, -0.334], [-3.145, 0.0, -0.334], [-4.718, 2.724, -0.334], [0.0, 0.0, -0.334], [-1.573, 2.724, -0.334], [-3.145, 5.448, -0.334], [-6.291, -3.632, 0.334], [-1.573, 4.54, 0.334], [-4.718, -0.908, 0.334], [-6.291, 1.816, 0.334], [-1.573, -0.908, 0.334], [-3.145, 1.816, 0.334], [-4.718, 4.54, 0.334], [-6.291, -3.632, 2.3], [-1.573, 4.54, 2.3], [-4.718, -0.908, 2.3], [-6.291, 1.816, 2.3], [-1.573, -0.908, 2.3], [-3.145, 1.816, 2.3], [-4.718, 4.54, 2.3], [-4.718, -2.724, 2.872], [-6.291, 0.0, 2.872], [-3.145, 0.0, 2.872], [-4.718, 2.724, 2.872], [0.0, 0.0, 2.872], [-1.573, 2.724, 2.872], [-3.145, 5.448, 2.872], [-4.722, -2.723, 4.768], [-6.297, -0.006, 4.778], [-3.147, 0.001, 4.768], [-4.718, 2.727, 4.768], [-0.0, -0.002, 4.768], [-1.578, 2.732, 4.778], [-3.139, 5.449, 4.778], [-6.296, -3.634, 5.414], [-1.574, 4.541, 5.447], [-4.716, -0.908, 5.423], [-6.287, 1.814, 5.414], [-1.574, -0.904, 5.423], [-3.148, 1.815, 5.423], [-4.719, 4.547, 5.414], [-4.722, 4.565, 7.38], [-6.267, 1.807, 7.38], [-6.31, -3.647, 7.38], [-3.153, 1.813, 7.392], [-4.711, -0.913, 7.392], [-1.571, -0.899, 7.393], [-1.572, 4.54, 7.484], [-4.712, 2.755, 7.931], [-7.84, 2.705, 7.931], [-4.747, -2.734, 7.932], [-1.587, 2.682, 7.962], [-6.247, 0.01, 7.962], [-3.174, 5.481, 7.962], [-3.145, 0.0, 7.969], [-4.704, 2.828, 9.809], [-7.781, 2.66, 9.81], [-4.816, -2.761, 9.811], [-3.147, 0.001, 9.867], [-6.234, -0.021, 9.919], [-1.621, 2.684, 9.918], [-3.156, 5.511, 9.918], [-1.574, 4.54, 10.182], [-6.337, -3.726, 10.563], [-4.779, 4.627, 10.562], [-6.185, 1.825, 10.563], [-3.254, 1.8, 10.6], [-4.651, -0.992, 10.601], [-1.534, -0.805, 10.601], [-3.854, -2.263, 12.744], [-4.743, 1.744, 12.744], [-0.822, 0.511, 12.745], [-6.282, 3.631, 13.148], [-5.567, -0.51, 13.379], [-3.061, 6.327, 13.378], [-2.369, 2.353, 13.379], [-6.318, -2.738, 14.367], [-3.923, 4.12, 14.367], [-7.049, 1.343, 14.369], [-3.142, 0.001, 14.447], [-1.565, 4.54, 15.314], [-3.949, -2.26, 15.41], [-4.697, 1.835, 15.412], [-0.778, 0.434, 15.412], [-7.071, 1.355, 16.88], [-3.916, 4.093, 16.88], [-6.297, -2.713, 16.882], [-3.144, 0.007, 16.927], [-4.722, 1.827, 17.938], [-1.569, 4.542, 17.894], [-3.935, -2.278, 17.935], [-0.775, 0.461, 17.938], [-5.514, -0.465, 18.837], [-2.347, 2.284, 18.84], [-6.298, 3.64, 18.855], [-3.139, 6.351, 18.843], [-7.066, 1.357, 19.772], [-3.934, 4.082, 19.774], [-6.291, -2.723, 19.845], [-3.147, 0.008, 19.756], [-4.714, 1.815, 20.813], [-1.579, 4.544, 20.797], [-3.924, -2.26, 20.794], [-0.784, 0.444, 20.793], [-7.068, 1.358, 22.298], [-3.935, 4.087, 22.298], [-6.288, -2.719, 22.382], [-3.143, 0.009, 22.291], [-4.717, 1.817, 23.34], [-1.617, 4.581, 23.31], [-3.876, -2.248, 23.304], [-0.797, 0.398, 23.301], [-5.531, -0.521, 24.085], [-2.286, 2.28, 24.073], [-6.333, 3.693, 24.076], [-3.144, 6.359, 24.44]]}, "structure_relaxed_in_r2scan": {"lattice_angstrom": [[-1.573, 8.172, 0.0], [-6.291, -5.448, 0.0], [1.687, 0.586, 39.195]], "species": ["Pt", "Pt", "Pt", "Ga", "Ga", "Ga", "Pt", "Ga", "Ga", "Ga", "N", "N", "N", "N", "N", "N", "N", "Ga", "Ga", "Ga", "Ga", "Ga", "Ga", "Ga", "N", "N", "N", "N", "N", "N", "N", "Al", "Al", "Al", "Al", "Al", "Al", "Al", "N", "N", "N", "N", "N", "N", "N", "Ga", "Ga", "Ga", "Ga", "Ga", "Ga", "Ga", "N", "N", "N", "N", "N", "N", "N", "Al", "Al", "Al", "Al", "Al", "Al", "Al", "N", "N", "N", "N", "N", "N", "N", "Ga", "Ga", "Ga", "Ga", "Ga", "Ga", "Ga", "N", "N", "N", "N", "N", "N", "N", "Al", "Al", "Al", "Al", "Al", "Al", "Al", "N", "N", "N", "N", "N", "N", "N", "Ga", "Ga", "Ga", "Ga", "Ga", "Ga", "Ga", "N", "N", "N", "N", "N", "N", "N", "Al", "Al", "Al", "Al", "Al", "Al", "Al", "N", "N", "N", "N", "N", "N", "N", "Ga", "Ga", "Ga", "Ga", "Ga", "Ga", "Ga", "Pt", "Pt", "Pt", "Ga", "Ga", "Ga", "Ga", "Pt", "Pt", "Pt", "Pt", "Ga", "Ga", "Ga", "Ga", "Ga", "Ga", "Ga", "Ga", "Pt", "Pt", "Pt", "Pt", "Ga", "Ga", "Ga", "Ga", "Pt", "Pt", "Pt", "Pt", "Ga", "Ga", "Ga", "Ga", "Ga", "Ga", "Ga", "Ga", "Pt", "Pt", "Pt", "Pt", "Ga", "Ga", "Ga", "Ga"], "cartesian_positions_angstrom": [[-4.736, -0.588, -13.998], [-2.305, 6.672, -13.826], [-5.812, 3.647, -14.011], [-2.851, 0.274, -12.549], [-5.207, -2.634, -12.527], [-2.954, 4.956, -12.301], [-1.615, 2.792, -12.544], [-6.384, -4.985, -12.46], [-6.607, -0.055, -12.492], [-4.273, 2.725, -12.374], [-4.74, -2.698, -10.574], [-3.15, 5.426, -10.438], [-3.11, 0.015, -10.572], [-6.272, -5.393, -10.528], [-6.332, 0.026, -10.553], [-4.688, 2.704, -10.476], [-1.566, 2.731, -10.365], [-1.552, -0.896, -9.9], [-4.706, -0.877, -9.946], [-4.76, 4.55, -9.866], [-6.297, 1.838, -9.896], [-6.276, -3.602, -9.804], [-1.562, 4.536, -9.774], [-3.121, 1.798, -9.798], [-1.567, -0.897, -7.918], [-4.73, 4.549, -7.901], [-4.715, -0.893, -7.945], [-6.292, 1.823, -7.917], [-6.28, -3.624, -7.856], [-1.564, 4.553, -7.841], [-3.146, 1.816, -7.853], [-3.151, 5.462, -7.321], [-4.714, -2.703, -7.315], [-3.144, -0.004, -7.322], [-4.726, 2.732, -7.318], [-1.569, 8.172, -7.317], [-6.274, 0.016, -7.317], [-1.568, 2.727, -7.292], [-4.715, -2.712, -5.424], [-6.282, 0.007, -5.425], [-3.144, -0.001, -5.428], [-4.721, 2.731, -5.425], [0.001, 0.001, -5.424], [-1.572, 2.727, -5.408], [-3.148, 5.454, -5.427], [-6.286, -3.629, -4.759], [-1.57, 4.548, -4.762], [-4.715, -0.902, -4.753], [-6.289, 1.821, -4.756], [-1.572, -0.905, -4.758], [-3.148, 1.818, -4.761], [-4.718, 4.546, -4.759], [-6.291, -3.632, -2.798], [-1.573, 4.54, -2.798], [-4.718, -0.908, -2.798], [-6.291, 1.816, -2.798], [-1.573, -0.908, -2.798], [-3.145, 1.816, -2.798], [-4.718, 4.54, -2.798], [-4.718, -2.724, -2.226], [-6.291, 0.0, -2.226], [-3.145, 0.0, -2.226], [-4.718, 2.724, -2.226], [0.0, 0.0, -2.226], [-1.573, 2.724, -2.226], [-3.145, 5.448, -2.226], [-4.718, -2.724, -0.334], [-6.291, 0.0, -0.334], [-3.145, 0.0, -0.334], [-4.718, 2.724, -0.334], [0.0, 0.0, -0.334], [-1.573, 2.724, -0.334], [-3.145, 5.448, -0.334], [-6.291, -3.632, 0.334], [-1.573, 4.54, 0.334], [-4.718, -0.908, 0.334], [-6.291, 1.816, 0.334], [-1.573, -0.908, 0.334], [-3.145, 1.816, 0.334], [-4.718, 4.54, 0.334], [-6.291, -3.632, 2.3], [-1.573, 4.54, 2.3], [-4.718, -0.908, 2.3], [-6.291, 1.816, 2.3], [-1.573, -0.908, 2.3], [-3.145, 1.816, 2.3], [-4.718, 4.54, 2.3], [-4.718, -2.724, 2.872], [-6.291, 0.0, 2.872], [-3.145, 0.0, 2.872], [-4.718, 2.724, 2.872], [0.0, 0.0, 2.872], [-1.573, 2.724, 2.872], [-3.145, 5.448, 2.872], [-4.723, -2.721, 4.762], [-6.295, -0.006, 4.771], [-3.145, 0.003, 4.762], [-4.715, 2.73, 4.762], [0.002, -0.002, 4.762], [-1.578, 2.734, 4.771], [-3.137, 5.451, 4.771], [-6.298, -3.634, 5.416], [-1.573, 4.543, 5.451], [-4.714, -0.906, 5.427], [-6.283, 1.814, 5.416], [-1.575, -0.902, 5.428], [-3.148, 1.815, 5.429], [-4.718, 4.55, 5.417], [-4.724, 4.574, 7.37], [-6.262, 1.812, 7.369], [-6.314, -3.646, 7.368], [-3.155, 1.816, 7.388], [-4.709, -0.908, 7.386], [-1.573, -0.892, 7.387], [-1.574, 4.546, 7.465], [-4.711, 2.765, 7.946], [-7.835, 2.706, 7.943], [-4.753, -2.73, 7.942], [-1.587, 2.684, 7.973], [-6.244, 0.015, 7.972], [-3.179, 5.489, 7.974], [-3.146, 0.005, 7.993], [-4.694, 2.857, 9.806], [-7.761, 2.649, 9.8], [-4.84, -2.758, 9.8], [-3.144, 0.006, 9.884], [-6.225, -0.018, 9.909], [-1.624, 2.688, 9.912], [-3.16, 5.523, 9.914], [-1.573, 4.548, 10.169], [-6.345, -3.738, 10.578], [-4.794, 4.653, 10.58], [-6.162, 1.828, 10.579], [-3.262, 1.816, 10.628], [-4.651, -1.0, 10.63], [-1.513, -0.791, 10.626], [-3.877, -2.263, 12.76], [-4.752, 1.729, 12.76], [-0.83, 0.525, 12.75], [-6.289, 3.623, 13.211], [-5.553, -0.533, 13.411], [-3.093, 6.364, 13.382], [-2.396, 2.322, 13.408], [-6.353, -2.767, 14.447], [-3.929, 4.128, 14.359], [-7.075, 1.281, 14.367], [-3.146, -0.022, 14.506], [-1.599, 4.507, 15.314], [-3.976, -2.285, 15.432], [-4.719, 1.819, 15.386], [-0.782, 0.395, 15.435], [-7.097, 1.34, 16.882], [-3.916, 4.099, 16.875], [-6.302, -2.736, 16.937], [-3.121, -0.012, 16.966], [-4.747, 1.811, 17.874], [-1.596, 4.534, 17.897], [-3.918, -2.318, 17.975], [-0.75, 0.42, 17.985], [-5.522, -0.448, 18.808], [-2.378, 2.3, 18.834], [-6.262, 3.608, 18.888], [-3.137, 6.324, 18.859], [-7.059, 1.361, 19.856], [-3.917, 4.082, 19.94], [-6.293, -2.693, 19.792], [-3.158, 0.066, 19.741], [-4.73, 1.784, 20.878], [-1.537, 4.528, 20.828], [-3.954, -2.216, 20.75], [-0.79, 0.477, 20.776], [-7.111, 1.286, 22.391], [-3.912, 3.971, 22.431], [-6.286, -2.72, 22.359], [-3.145, 0.02, 22.297], [-4.791, 1.628, 23.43], [-1.592, 4.497, 23.379], [-3.786, -2.236, 23.22], [-0.822, 0.392, 23.265], [-5.553, -0.878, 24.448], [-2.362, 2.269, 24.29], [-6.316, 3.732, 23.873], [-2.935, 6.382, 24.613]]}}, {"contact_face": "(10-10)", "contact_strains_percent": [4.0, -1.3], "area_angstrom2": 68.5, "formula": "Al32Ga76N72Pt24", "electron_barrier_eV": 1.74, "hole_barrier_eV": 2.45, "interface_energy_J_per_m2": 1.47, "rough_electron_barrier_at_the_opposite_face_eV": 1.2, "k_mesh": [6, 2, 1], "largest_force_eV_per_angstrom": 0.09, "relaxation_settled": true, "thickest_mixed_layer_angstrom": 0.0, "contact_atoms": 60, "contact_atoms_over_3.6_angstrom_from_the_semiconductors": 40, "structure_from_the_learned_potential": {"lattice_angstrom": [[0.0, 5.448, 0.0], [-12.582, 0.0, 0.0], [5.233, -1.047, 37.713]], "species": ["Ga", "Ga", "Pt", "Ga", "Pt", "Pt", "Pt", "Pt", "Pt", "Ga", "Ga", "Ga", "Ga", "Ga", "Ga", "N", "N", "N", "N", "N", "N", "N", "N", "Ga", "Ga", "Ga", "Ga", "Ga", "Ga", "Ga", "Ga", "N", "N", "N", "N", "N", "N", "N", "N", "Al", "Al", "Al", "Al", "Al", "Al", "Al", "Al", "N", "N", "N", "N", "N", "N", "N", "N", "Ga", "Ga", "Ga", "Ga", "Ga", "Ga", "Ga", "Ga", "N", "N", "N", "N", "N", "N", "N", "N", "Al", "Al", "Al", "Al", "Al", "Al", "Al", "Al", "N", "N", "N", "N", "N", "N", "N", "N", "Ga", "Ga", "Ga", "Ga", "Ga", "Ga", "Ga", "Ga", "N", "N", "N", "N", "N", "N", "N", "N", "Al", "Al", "Al", "Al", "Al", "Al", "Al", "Al", "N", "N", "N", "N", "N", "N", "N", "N", "Ga", "Ga", "Ga", "Ga", "Ga", "Ga", "Ga", "Ga", "N", "N", "N", "N", "N", "N", "N", "N", "Al", "Al", "Al", "Al", "Al", "Al", "Al", "Al", "N", "N", "N", "N", "N", "N", "N", "N", "Ga", "Ga", "Ga", "Ga", "Ga", "Ga", "Ga", "Ga", "Pt", "Pt", "Pt", "Ga", "Ga", "Ga", "Pt", "Pt", "Pt", "Ga", "Ga", "Ga", "Ga", "Ga", "Ga", "Pt", "Pt", "Pt", "Ga", "Ga", "Ga", "Ga", "Ga", "Ga", "Pt", "Pt", "Pt", "Ga", "Ga", "Ga", "Pt", "Pt", "Pt", "Ga", "Ga", "Ga", "Ga", "Ga", "Ga", "Pt", "Pt", "Pt", "Ga", "Ga", "Ga"], "cartesian_positions_angstrom": [[-0.721, 4.165, -14.508], [-8.673, 4.177, -14.51], [-4.679, 1.571, -14.194], [-4.709, 4.055, -13.987], [-0.447, 1.742, -14.164], [-8.941, 1.748, -14.158], [-10.993, 5.079, -13.798], [-2.612, 5.221, -13.111], [-6.788, 5.236, -13.078], [-10.997, 2.783, -12.768], [-2.09, 2.79, -12.54], [-7.345, 2.811, -12.518], [-0.257, 0.14, -12.289], [-9.157, 0.142, -12.285], [-4.699, 1.036, -11.799], [-11.007, 2.744, -10.7], [-1.639, 2.732, -10.584], [-7.798, 2.735, -10.572], [-3.247, 0.032, -10.548], [-6.197, 0.029, -10.55], [-4.718, 2.561, -10.468], [-0.038, 0.026, -10.435], [-9.397, 0.027, -10.432], [-11.008, 4.538, -9.903], [-0.006, 1.895, -9.909], [-4.72, 4.402, -9.88], [-9.43, 1.894, -9.903], [-1.663, 4.548, -9.887], [-7.776, 4.549, -9.874], [-6.324, 1.796, -9.738], [-3.109, 1.8, -9.736], [-11.01, 4.544, -7.948], [0.003, 1.846, -7.95], [-9.438, 1.844, -7.946], [-1.589, 4.537, -7.928], [-7.848, 4.538, -7.92], [-4.718, 4.503, -7.906], [-3.129, 1.804, -7.828], [-6.306, 1.803, -7.829], [-0.005, 0.013, -7.361], [-9.434, 0.012, -7.357], [-11.009, 2.74, -7.329], [-3.152, 5.423, -7.296], [-6.283, 5.423, -7.293], [-1.559, 2.734, -7.295], [-7.877, 2.733, -7.294], [-4.718, 2.71, -7.274], [-9.439, 0.007, -5.463], [-11.011, 2.729, -5.447], [-6.291, 5.439, -5.417], [-7.874, 2.727, -5.421], [-3.147, 5.439, -5.419], [-4.719, 2.719, -5.404], [-0.0, 0.007, -5.466], [-1.564, 2.728, -5.422], [-11.01, 4.547, -4.769], [-12.576, 1.815, -4.757], [-7.874, 4.544, -4.754], [-9.444, 1.816, -4.757], [-4.719, 4.536, -4.742], [-6.298, 1.813, -4.75], [-1.564, 4.545, -4.754], [-3.14, 1.813, -4.752], [-11.009, 4.54, -2.798], [-12.582, 1.816, -2.798], [-7.864, 4.54, -2.798], [-9.436, 1.816, -2.798], [-4.718, 4.54, -2.798], [-6.291, 1.816, -2.798], [-1.573, 4.54, -2.798], [-3.145, 1.816, -2.798], [-9.436, 0.0, -2.226], [-11.009, 2.724, -2.226], [-6.291, 5.448, -2.226], [-7.864, 2.724, -2.226], [-3.145, 5.448, -2.226], [-4.718, 2.724, -2.226], [0.0, 0.0, -2.226], [-1.573, 2.724, -2.226], [-9.436, 0.0, -0.334], [-11.009, 2.724, -0.334], [-6.291, 5.448, -0.334], [-7.864, 2.724, -0.334], [-3.145, 5.448, -0.334], [-4.718, 2.724, -0.334], [0.0, 0.0, -0.334], [-1.573, 2.724, -0.334], [-11.009, 4.54, 0.334], [-12.582, 1.816, 0.334], [-7.864, 4.54, 0.334], [-9.436, 1.816, 0.334], [-4.718, 4.54, 0.334], [-6.291, 1.816, 0.334], [-1.573, 4.54, 0.334], [-3.145, 1.816, 0.334], [-11.009, 4.54, 2.3], [-12.582, 1.816, 2.3], [-7.864, 4.54, 2.3], [-9.436, 1.816, 2.3], [-4.718, 4.54, 2.3], [-6.291, 1.816, 2.3], [-1.573, 4.54, 2.3], [-3.145, 1.816, 2.3], [-9.436, 0.0, 2.872], [-11.009, 2.724, 2.872], [-6.291, 5.448, 2.872], [-7.864, 2.724, 2.872], [-3.145, 5.448, 2.872], [-4.718, 2.724, 2.872], [0.0, 0.0, 2.872], [-1.573, 2.724, 2.872], [-9.434, 0.005, 4.775], [-11.003, 2.722, 4.77], [-6.295, 5.453, 4.775], [-7.865, 2.717, 4.776], [-3.152, 5.452, 4.769], [-4.726, 2.722, 4.77], [0.005, 0.004, 4.769], [-1.574, 2.725, 4.769], [-11.004, 4.537, 5.418], [-12.577, 1.823, 5.418], [-7.865, 4.533, 5.422], [-9.436, 1.817, 5.444], [-4.725, 4.537, 5.417], [-6.293, 1.818, 5.443], [-1.573, 4.547, 5.405], [-3.151, 1.823, 5.417], [-1.572, 4.559, 7.371], [-7.864, 4.521, 7.391], [-10.999, 4.532, 7.388], [-4.727, 4.534, 7.388], [-12.579, 1.828, 7.396], [-3.147, 1.828, 7.393], [-6.286, 1.814, 7.439], [-9.44, 1.813, 7.44], [-3.158, 0.005, 7.912], [-12.567, 0.004, 7.913], [-1.573, 2.749, 7.92], [-6.303, 5.426, 7.947], [-9.424, 5.425, 7.951], [-4.706, 2.735, 7.981], [-11.02, 2.734, 7.983], [-7.864, 2.724, 7.997], [-3.177, 0.003, 9.802], [-12.548, 0.0, 9.805], [-1.574, 2.784, 9.822], [-6.325, 5.393, 9.847], [-9.407, 5.39, 9.851], [-4.671, 2.739, 9.926], [-11.056, 2.735, 9.928], [-7.864, 2.699, 9.932], [-1.574, 4.626, 10.465], [-9.46, 1.761, 10.488], [-6.268, 1.764, 10.484], [-0.066, 1.78, 10.511], [-3.08, 1.778, 10.516], [-4.717, 4.589, 10.565], [-11.012, 4.583, 10.576], [-7.864, 4.508, 10.69], [-1.551, 0.846, 12.575], [-5.649, 0.76, 12.738], [-10.019, 0.755, 12.759], [-1.547, 3.401, 12.844], [-5.712, 3.247, 12.882], [-9.971, 3.234, 12.878], [-7.846, 4.356, 13.409], [-11.998, 4.39, 13.713], [-3.675, 4.396, 13.724], [-7.836, 1.662, 13.688], [-12.096, 1.757, 13.774], [-3.584, 1.774, 13.755], [-1.537, 5.249, 15.0], [-5.802, 5.206, 15.038], [-9.896, 5.174, 15.061], [-3.619, 0.799, 16.184], [-7.86, 0.804, 16.191], [-12.045, 0.776, 16.226], [-3.621, 3.334, 16.141], [-7.857, 3.334, 16.048], [-12.04, 3.308, 16.148], [-5.737, 1.831, 17.315], [-9.947, 1.777, 17.432], [-1.55, 1.778, 17.44], [-5.754, 4.34, 17.374], [-9.946, 4.295, 17.417], [-1.528, 4.307, 17.405], [-7.868, 5.212, 18.581], [-12.032, 5.267, 18.643], [-3.621, 5.216, 18.571], [-5.745, 0.761, 19.671], [-9.952, 0.719, 19.859], [-1.536, 0.723, 19.863], [-5.739, 3.303, 19.792], [-9.985, 3.264, 19.844], [-1.496, 3.269, 19.84], [-7.857, 1.731, 20.927], [-12.036, 1.733, 21.196], [-3.628, 1.732, 20.933], [-7.83, 4.303, 20.999], [-12.035, 4.266, 21.031], [-3.642, 4.307, 20.986], [-9.931, 5.259, 22.315], [-1.554, 5.258, 22.334], [-5.742, 5.699, 22.08]]}, "structure_relaxed_in_r2scan": {"lattice_angstrom": [[0.0, 5.448, 0.0], [-12.582, 0.0, 0.0], [5.197, -0.984, 37.757]], "species": ["Ga", "Ga", "Pt", "Ga", "Pt", "Pt", "Pt", "Pt", "Pt", "Ga", "Ga", "Ga", "Ga", "Ga", "Ga", "N", "N", "N", "N", "N", "N", "N", "N", "Ga", "Ga", "Ga", "Ga", "Ga", "Ga", "Ga", "Ga", "N", "N", "N", "N", "N", "N", "N", "N", "Al", "Al", "Al", "Al", "Al", "Al", "Al", "Al", "N", "N", "N", "N", "N", "N", "N", "N", "Ga", "Ga", "Ga", "Ga", "Ga", "Ga", "Ga", "Ga", "N", "N", "N", "N", "N", "N", "N", "N", "Al", "Al", "Al", "Al", "Al", "Al", "Al", "Al", "N", "N", "N", "N", "N", "N", "N", "N", "Ga", "Ga", "Ga", "Ga", "Ga", "Ga", "Ga", "Ga", "N", "N", "N", "N", "N", "N", "N", "N", "Al", "Al", "Al", "Al", "Al", "Al", "Al", "Al", "N", "N", "N", "N", "N", "N", "N", "N", "Ga", "Ga", "Ga", "Ga", "Ga", "Ga", "Ga", "Ga", "N", "N", "N", "N", "N", "N", "N", "N", "Al", "Al", "Al", "Al", "Al", "Al", "Al", "Al", "N", "N", "N", "N", "N", "N", "N", "N", "Ga", "Ga", "Ga", "Ga", "Ga", "Ga", "Ga", "Ga", "Pt", "Pt", "Pt", "Ga", "Ga", "Ga", "Pt", "Pt", "Pt", "Ga", "Ga", "Ga", "Ga", "Ga", "Ga", "Pt", "Pt", "Pt", "Ga", "Ga", "Ga", "Ga", "Ga", "Ga", "Pt", "Pt", "Pt", "Ga", "Ga", "Ga", "Pt", "Pt", "Pt", "Ga", "Ga", "Ga", "Ga", "Ga", "Ga", "Pt", "Pt", "Pt", "Ga", "Ga", "Ga"], "cartesian_positions_angstrom": [[-0.716, 4.14, -14.49], [-8.591, 4.171, -14.468], [-4.622, 1.588, -14.213], [-4.694, 4.091, -14.086], [-0.395, 1.72, -14.156], [-8.935, 1.737, -14.14], [-10.959, 5.029, -13.789], [-2.584, 5.22, -13.091], [-6.734, 5.259, -12.972], [-10.982, 2.754, -12.756], [-2.09, 2.766, -12.575], [-7.327, 2.801, -12.513], [-0.22, 0.119, -12.301], [-9.149, 0.133, -12.283], [-4.643, 1.146, -11.84], [-11.005, 2.742, -10.672], [-1.644, 2.736, -10.577], [-7.797, 2.735, -10.549], [-3.252, 0.048, -10.515], [-6.226, 0.021, -10.512], [-4.717, 2.574, -10.43], [-0.038, 0.025, -10.437], [-9.398, 0.023, -10.427], [-11.01, 4.536, -9.91], [-0.013, 1.895, -9.92], [-4.729, 4.428, -9.894], [-9.428, 1.889, -9.906], [-1.67, 4.552, -9.904], [-7.786, 4.542, -9.861], [-6.325, 1.788, -9.735], [-3.103, 1.807, -9.72], [-11.012, 4.545, -7.94], [-0.001, 1.846, -7.943], [-9.44, 1.843, -7.933], [-1.592, 4.54, -7.923], [-7.854, 4.536, -7.897], [-4.723, 4.506, -7.893], [-3.129, 1.808, -7.806], [-6.308, 1.802, -7.813], [-0.009, 0.014, -7.368], [-9.437, 0.012, -7.356], [-11.012, 2.74, -7.336], [-3.156, 5.423, -7.3], [-6.285, 5.423, -7.292], [-1.559, 2.738, -7.297], [-7.878, 2.73, -7.292], [-4.721, 2.714, -7.277], [-9.44, 0.007, -5.453], [-11.011, 2.73, -5.442], [-6.29, 5.438, -5.409], [-7.874, 2.726, -5.411], [-3.147, 5.438, -5.414], [-4.719, 2.718, -5.398], [-0.001, 0.008, -5.46], [-1.562, 2.73, -5.415], [-11.012, 4.547, -4.772], [-12.576, 1.816, -4.761], [-7.874, 4.544, -4.756], [-9.445, 1.816, -4.759], [-4.718, 4.534, -4.744], [-6.297, 1.811, -4.753], [-1.565, 4.546, -4.757], [-3.139, 1.812, -4.756], [-11.009, 4.54, -2.798], [-12.582, 1.816, -2.798], [-7.864, 4.54, -2.798], [-9.436, 1.816, -2.798], [-4.718, 4.54, -2.798], [-6.291, 1.816, -2.798], [-1.573, 4.54, -2.798], [-3.145, 1.816, -2.798], [-9.436, 0.0, -2.226], [-11.009, 2.724, -2.226], [-6.291, 5.448, -2.226], [-7.864, 2.724, -2.226], [-3.145, 5.448, -2.226], [-4.718, 2.724, -2.226], [0.0, 0.0, -2.226], [-1.573, 2.724, -2.226], [-9.436, 0.0, -0.334], [-11.009, 2.724, -0.334], [-6.291, 5.448, -0.334], [-7.864, 2.724, -0.334], [-3.145, 5.448, -0.334], [-4.718, 2.724, -0.334], [0.0, 0.0, -0.334], [-1.573, 2.724, -0.334], [-11.009, 4.54, 0.334], [-12.582, 1.816, 0.334], [-7.864, 4.54, 0.334], [-9.436, 1.816, 0.334], [-4.718, 4.54, 0.334], [-6.291, 1.816, 0.334], [-1.573, 4.54, 0.334], [-3.145, 1.816, 0.334], [-11.009, 4.54, 2.3], [-12.582, 1.816, 2.3], [-7.864, 4.54, 2.3], [-9.436, 1.816, 2.3], [-4.718, 4.54, 2.3], [-6.291, 1.816, 2.3], [-1.573, 4.54, 2.3], [-3.145, 1.816, 2.3], [-9.436, 0.0, 2.872], [-11.009, 2.724, 2.872], [-6.291, 5.448, 2.872], [-7.864, 2.724, 2.872], [-3.145, 5.448, 2.872], [-4.718, 2.724, 2.872], [0.0, 0.0, 2.872], [-1.573, 2.724, 2.872], [-9.433, -0.006, 4.768], [-11.002, 2.713, 4.763], [-6.294, 5.442, 4.768], [-7.864, 2.709, 4.767], [-3.151, 5.439, 4.759], [-4.725, 2.713, 4.763], [0.006, -0.009, 4.759], [-1.572, 2.715, 4.761], [-11.003, 4.526, 5.424], [-12.576, 1.808, 5.417], [-7.864, 4.522, 5.427], [-9.433, 1.807, 5.446], [-4.724, 4.527, 5.423], [-6.294, 1.808, 5.445], [-1.572, 4.537, 5.41], [-3.15, 1.807, 5.416], [-1.572, 4.537, 7.361], [-7.864, 4.501, 7.383], [-11.001, 4.512, 7.383], [-4.725, 4.514, 7.381], [-12.579, 1.798, 7.374], [-3.146, 1.798, 7.372], [-6.29, 1.797, 7.421], [-9.437, 1.796, 7.422], [-3.155, -0.02, 7.935], [-12.571, -0.021, 7.936], [-1.572, 2.72, 7.916], [-6.304, 5.411, 7.959], [-9.423, 5.411, 7.961], [-4.701, 2.704, 7.978], [-11.024, 2.704, 7.983], [-7.863, 2.704, 8.016], [-3.177, -0.039, 9.821], [-12.547, -0.039, 9.822], [-1.573, 2.744, 9.786], [-6.331, 5.376, 9.842], [-9.398, 5.375, 9.844], [-4.658, 2.688, 9.893], [-11.066, 2.687, 9.901], [-7.863, 2.677, 9.942], [-1.572, 4.562, 10.517], [-9.469, 1.742, 10.529], [-6.254, 1.745, 10.522], [-0.085, 1.752, 10.542], [-3.06, 1.75, 10.544], [-4.732, 4.539, 10.553], [-10.995, 4.537, 10.56], [-7.864, 4.495, 10.7], [-1.552, 0.927, 12.623], [-5.64, 0.864, 12.8], [-10.045, 0.854, 12.819], [-1.549, 3.516, 12.884], [-5.672, 3.391, 12.83], [-10.012, 3.378, 12.834], [-7.847, 4.415, 13.469], [-12.012, 4.462, 13.889], [-3.666, 4.474, 13.892], [-7.844, 1.765, 13.743], [-12.098, 1.848, 13.851], [-3.587, 1.866, 13.819], [-1.538, 5.371, 15.075], [-5.842, 5.239, 15.07], [-9.866, 5.225, 15.106], [-3.653, 0.86, 16.234], [-7.853, 0.878, 16.235], [-12.026, 0.832, 16.299], [-3.626, 3.397, 16.236], [-7.855, 3.418, 16.106], [-12.046, 3.374, 16.249], [-5.745, 1.889, 17.384], [-9.936, 1.839, 17.481], [-1.555, 1.817, 17.497], [-5.746, 4.416, 17.427], [-9.946, 4.372, 17.473], [-1.542, 4.373, 17.464], [-7.862, 5.27, 18.646], [-12.038, 5.307, 18.711], [-3.62, 5.279, 18.65], [-5.739, 0.812, 19.754], [-9.946, 0.782, 19.901], [-1.538, 0.784, 19.924], [-5.732, 3.379, 19.854], [-9.98, 3.345, 19.898], [-1.513, 3.348, 19.895], [-7.855, 1.786, 20.965], [-12.039, 1.776, 21.206], [-3.624, 1.785, 20.997], [-7.811, 4.367, 21.11], [-12.044, 4.318, 21.116], [-3.653, 4.371, 21.112], [-9.931, 5.297, 22.339], [-1.548, 5.294, 22.409], [-5.746, 5.756, 22.149]]}}, {"contact_face": "(10-10)", "contact_strains_percent": [4.0, -1.3], "area_angstrom2": 68.5, "formula": "Al32Ga76N72Pt24", "electron_barrier_eV": 1.68, "hole_barrier_eV": 2.51, "interface_energy_J_per_m2": 1.44, "rough_electron_barrier_at_the_opposite_face_eV": 1.56, "k_mesh": [6, 2, 1], "largest_force_eV_per_angstrom": 0.076, "relaxation_settled": true, "thickest_mixed_layer_angstrom": 0.0, "contact_atoms": 60, "contact_atoms_over_3.6_angstrom_from_the_semiconductors": 41, "structure_from_the_learned_potential": {"lattice_angstrom": [[0.0, 5.448, 0.0], [-12.582, 0.0, 0.0], [-4.168, -0.936, 37.699]], "species": ["Ga", "Ga", "Ga", "Pt", "Pt", "Pt", "Pt", "Pt", "Pt", "Ga", "Ga", "Ga", "Ga", "Ga", "Ga", "N", "N", "N", "N", "N", "N", "N", "N", "Ga", "Ga", "Ga", "Ga", "Ga", "Ga", "Ga", "Ga", "N", "N", "N", "N", "N", "N", "N", "N", "Al", "Al", "Al", "Al", "Al", "Al", "Al", "Al", "N", "N", "N", "N", "N", "N", "N", "N", "Ga", "Ga", "Ga", "Ga", "Ga", "Ga", "Ga", "Ga", "N", "N", "N", "N", "N", "N", "N", "N", "Al", "Al", "Al", "Al", "Al", "Al", "Al", "Al", "N", "N", "N", "N", "N", "N", "N", "N", "Ga", "Ga", "Ga", "Ga", "Ga", "Ga", "Ga", "Ga", "N", "N", "N", "N", "N", "N", "N", "N", "Al", "Al", "Al", "Al", "Al", "Al", "Al", "Al", "N", "N", "N", "N", "N", "N", "N", "N", "Ga", "Ga", "Ga", "Ga", "Ga", "Ga", "Ga", "Ga", "N", "N", "N", "N", "N", "N", "N", "N", "Al", "Al", "Al", "Al", "Al", "Al", "Al", "Al", "N", "N", "N", "N", "N", "N", "N", "N", "Ga", "Ga", "Ga", "Ga", "Ga", "Ga", "Ga", "Ga", "Pt", "Pt", "Pt", "Ga", "Ga", "Ga", "Pt", "Ga", "Pt", "Pt", "Ga", "Ga", "Ga", "Ga", "Ga", "Pt", "Pt", "Pt", "Ga", "Ga", "Ga", "Pt", "Pt", "Pt", "Ga", "Ga", "Ga", "Ga", "Ga", "Ga", "Pt", "Pt", "Pt", "Ga", "Ga", "Ga", "Pt", "Pt", "Pt", "Ga", "Ga", "Ga", "Ga", "Ga", "Ga"], "cartesian_positions_angstrom": [[-8.724, 3.991, -14.416], [-3.866, 3.987, -14.417], [-0.013, 3.775, -14.432], [-0.018, 1.062, -14.177], [-4.3, 0.967, -14.14], [-8.314, 0.977, -14.138], [-6.294, 3.122, -13.748], [-10.636, 3.073, -12.845], [-1.958, 3.066, -12.842], [-6.299, -0.052, -12.713], [-2.707, 0.049, -12.444], [-9.873, 0.044, -12.433], [-12.572, 4.954, -12.276], [-4.418, 2.594, -12.259], [-8.168, 2.597, -12.258], [-6.293, 0.015, -10.676], [-1.595, 2.73, -10.585], [-10.987, 2.73, -10.582], [-3.11, 0.023, -10.522], [-9.473, 0.022, -10.516], [0.0, 5.386, -10.432], [-7.889, 2.715, -10.411], [-4.696, 2.715, -10.411], [-0.0, 1.83, -9.982], [-4.72, 4.582, -9.9], [-7.861, 4.581, -9.896], [-6.292, 1.791, -9.858], [-1.591, 4.488, -9.798], [-10.992, 4.487, -9.793], [-3.08, 1.813, -9.798], [-9.503, 1.813, -9.795], [-4.723, 4.554, -7.937], [-0.0, 1.816, -7.954], [-7.858, 4.553, -7.934], [-6.291, 1.809, -7.913], [-1.581, 4.532, -7.869], [-11.001, 4.532, -7.866], [-3.134, 1.812, -7.87], [-9.448, 1.812, -7.868], [-4.717, 2.73, -7.332], [-0.001, 0.011, -7.326], [-7.865, 2.729, -7.33], [-6.291, 0.002, -7.315], [-1.554, 2.714, -7.301], [-11.028, 2.713, -7.3], [-3.15, 5.444, -7.3], [-9.431, 5.444, -7.298], [-9.432, -0.002, -5.421], [-11.015, 2.72, -5.42], [-6.292, 5.448, -5.434], [-7.862, 2.729, -5.442], [-3.152, 5.446, -5.422], [-4.722, 2.729, -5.443], [-0.001, 0.005, -5.436], [-1.569, 2.72, -5.421], [-11.012, 4.541, -4.756], [-12.583, 1.813, -4.746], [-7.862, 4.539, -4.751], [-9.434, 1.819, -4.756], [-4.721, 4.539, -4.752], [-6.291, 1.819, -4.76], [-1.571, 4.541, -4.756], [-3.149, 1.819, -4.757], [-11.009, 4.54, -2.798], [-12.582, 1.816, -2.798], [-7.864, 4.54, -2.798], [-9.436, 1.816, -2.798], [-4.718, 4.54, -2.798], [-6.291, 1.816, -2.798], [-1.573, 4.54, -2.798], [-3.145, 1.816, -2.798], [-9.436, 0.0, -2.226], [-11.009, 2.724, -2.226], [-6.291, 5.448, -2.226], [-7.864, 2.724, -2.226], [-3.145, 5.448, -2.226], [-4.718, 2.724, -2.226], [0.0, 0.0, -2.226], [-1.573, 2.724, -2.226], [-9.436, 0.0, -0.334], [-11.009, 2.724, -0.334], [-6.291, 5.448, -0.334], [-7.864, 2.724, -0.334], [-3.145, 5.448, -0.334], [-4.718, 2.724, -0.334], [0.0, 0.0, -0.334], [-1.573, 2.724, -0.334], [-11.009, 4.54, 0.334], [-12.582, 1.816, 0.334], [-7.864, 4.54, 0.334], [-9.436, 1.816, 0.334], [-4.718, 4.54, 0.334], [-6.291, 1.816, 0.334], [-1.573, 4.54, 0.334], [-3.145, 1.816, 0.334], [-11.009, 4.54, 2.3], [-12.582, 1.816, 2.3], [-7.864, 4.54, 2.3], [-9.436, 1.816, 2.3], [-4.718, 4.54, 2.3], [-6.291, 1.816, 2.3], [-1.573, 4.54, 2.3], [-3.145, 1.816, 2.3], [-9.436, 0.0, 2.872], [-11.009, 2.724, 2.872], [-6.291, 5.448, 2.872], [-7.864, 2.724, 2.872], [-3.145, 5.448, 2.872], [-4.718, 2.724, 2.872], [0.0, 0.0, 2.872], [-1.573, 2.724, 2.872], [-9.448, 0.003, 4.774], [-11.015, 2.726, 4.778], [-6.292, 5.45, 4.772], [-7.873, 2.718, 4.762], [-3.135, 5.452, 4.774], [-4.711, 2.718, 4.762], [-0.002, 0.002, 4.783], [-1.569, 2.726, 4.778], [-11.016, 4.538, 5.441], [-12.582, 1.818, 5.442], [-7.875, 4.534, 5.396], [-9.445, 1.82, 5.43], [-4.708, 4.534, 5.396], [-6.292, 1.831, 5.404], [-1.568, 4.537, 5.441], [-3.138, 1.82, 5.431], [-7.874, 4.528, 7.357], [-4.708, 4.528, 7.359], [-6.291, 1.841, 7.374], [-0.0, 1.82, 7.427], [-3.141, 1.82, 7.413], [-9.44, 1.82, 7.413], [-11.011, 4.534, 7.432], [-1.57, 4.534, 7.432], [-6.291, 0.003, 7.818], [-9.423, 5.447, 7.932], [-3.158, -0.001, 7.933], [-7.868, 2.729, 7.958], [-4.714, 2.729, 7.958], [-12.581, 0.01, 7.982], [-11.013, 2.715, 8.002], [-1.569, 2.716, 8.004], [-6.293, 0.008, 9.67], [-9.383, 5.442, 9.839], [-3.201, 5.443, 9.841], [-7.868, 2.728, 9.901], [-4.716, 2.727, 9.9], [-12.583, 0.017, 9.893], [-1.571, 2.706, 9.945], [-11.014, 2.707, 9.943], [-6.292, 1.744, 10.484], [-1.596, 4.569, 10.492], [-10.989, 4.569, 10.492], [-4.796, 4.572, 10.492], [-7.789, 4.573, 10.496], [-9.415, 1.771, 10.576], [-3.171, 1.771, 10.581], [-0.001, 1.793, 10.724], [-6.288, 5.399, 12.563], [-2.181, 5.44, 12.791], [-10.384, 5.437, 12.787], [-10.435, 2.944, 12.868], [-2.132, 2.951, 12.869], [-6.285, 2.833, 12.865], [-12.576, 1.863, 13.425], [-12.575, 4.53, 13.687], [-4.167, 1.795, 13.741], [-8.399, 1.792, 13.75], [-4.264, 4.433, 13.803], [-8.305, 4.428, 13.798], [-6.275, 0.962, 15.014], [-2.054, 1.034, 15.075], [-10.528, 1.007, 15.07], [-8.346, 5.401, 16.233], [-4.203, 5.411, 16.249], [-12.597, 5.405, 16.184], [-8.366, 2.866, 16.167], [-4.19, 2.884, 16.176], [-12.577, 2.871, 16.055], [-6.28, 1.896, 17.417], [-2.072, 1.914, 17.424], [-10.487, 1.858, 17.414], [-6.287, 4.424, 17.482], [-2.087, 4.433, 17.463], [-10.48, 4.364, 17.331], [-4.179, 0.913, 18.609], [-12.604, 0.984, 18.618], [-8.352, 0.992, 18.626], [-6.273, 5.47, 19.919], [-2.095, 5.479, 19.916], [-10.482, 5.425, 19.681], [-6.252, 2.918, 19.85], [-2.105, 2.927, 19.851], [-10.477, 2.882, 19.837], [-4.18, 1.871, 20.962], [-12.586, 1.892, 21.066], [-8.356, 1.893, 21.058], [-4.182, 4.476, 21.131], [-12.578, 4.458, 20.978], [-8.377, 4.456, 20.975], [-2.07, 0.977, 22.46], [-10.472, 0.549, 22.076], [-6.298, 0.975, 22.458]]}, "structure_relaxed_in_r2scan": {"lattice_angstrom": [[0.0, 5.448, 0.0], [-12.582, 0.0, 0.0], [-4.173, -0.953, 37.752]], "species": ["Ga", "Ga", "Ga", "Pt", "Pt", "Pt", "Pt", "Pt", "Pt", "Ga", "Ga", "Ga", "Ga", "Ga", "Ga", "N", "N", "N", "N", "N", "N", "N", "N", "Ga", "Ga", "Ga", "Ga", "Ga", "Ga", "Ga", "Ga", "N", "N", "N", "N", "N", "N", "N", "N", "Al", "Al", "Al", "Al", "Al", "Al", "Al", "Al", "N", "N", "N", "N", "N", "N", "N", "N", "Ga", "Ga", "Ga", "Ga", "Ga", "Ga", "Ga", "Ga", "N", "N", "N", "N", "N", "N", "N", "N", "Al", "Al", "Al", "Al", "Al", "Al", "Al", "Al", "N", "N", "N", "N", "N", "N", "N", "N", "Ga", "Ga", "Ga", "Ga", "Ga", "Ga", "Ga", "Ga", "N", "N", "N", "N", "N", "N", "N", "N", "Al", "Al", "Al", "Al", "Al", "Al", "Al", "Al", "N", "N", "N", "N", "N", "N", "N", "N", "Ga", "Ga", "Ga", "Ga", "Ga", "Ga", "Ga", "Ga", "N", "N", "N", "N", "N", "N", "N", "N", "Al", "Al", "Al", "Al", "Al", "Al", "Al", "Al", "N", "N", "N", "N", "N", "N", "N", "N", "Ga", "Ga", "Ga", "Ga", "Ga", "Ga", "Ga", "Ga", "Pt", "Pt", "Pt", "Ga", "Ga", "Ga", "Pt", "Ga", "Pt", "Pt", "Ga", "Ga", "Ga", "Ga", "Ga", "Pt", "Pt", "Pt", "Ga", "Ga", "Ga", "Pt", "Pt", "Pt", "Ga", "Ga", "Ga", "Ga", "Ga", "Ga", "Pt", "Pt", "Pt", "Ga", "Ga", "Ga", "Pt", "Pt", "Pt", "Ga", "Ga", "Ga", "Ga", "Ga", "Ga"], "cartesian_positions_angstrom": [[-8.743, 3.999, -14.389], [-3.835, 3.998, -14.392], [-0.006, 3.797, -14.45], [-0.0, 1.066, -14.164], [-4.301, 0.988, -14.136], [-8.284, 0.989, -14.137], [-6.291, 3.138, -13.693], [-10.666, 3.044, -12.805], [-1.914, 3.047, -12.805], [-6.292, -0.024, -12.718], [-2.68, 0.077, -12.464], [-9.906, 0.078, -12.465], [-12.58, 4.971, -12.277], [-4.384, 2.614, -12.26], [-8.197, 2.613, -12.259], [-6.291, 0.019, -10.666], [-1.588, 2.729, -10.532], [-10.994, 2.73, -10.533], [-3.102, 0.022, -10.523], [-9.48, 0.022, -10.524], [-0.0, 5.39, -10.424], [-7.896, 2.715, -10.411], [-4.685, 2.715, -10.412], [-0.0, 1.827, -9.965], [-4.715, 4.586, -9.914], [-7.867, 4.586, -9.914], [-6.29, 1.799, -9.878], [-1.591, 4.492, -9.797], [-10.991, 4.492, -9.797], [-3.077, 1.807, -9.795], [-9.505, 1.807, -9.796], [-4.722, 4.556, -7.934], [0.0, 1.813, -7.926], [-7.86, 4.555, -7.934], [-6.291, 1.812, -7.916], [-1.581, 4.532, -7.854], [-11.001, 4.532, -7.854], [-3.136, 1.81, -7.856], [-9.445, 1.81, -7.856], [-4.718, 2.731, -7.337], [-0.0, 0.009, -7.319], [-7.863, 2.731, -7.337], [-6.291, 0.004, -7.327], [-1.556, 2.712, -7.301], [-11.026, 2.712, -7.301], [-3.151, 5.443, -7.299], [-9.43, 5.443, -7.299], [-9.429, -0.004, -5.414], [-11.012, 2.72, -5.412], [-6.291, 5.449, -5.434], [-7.86, 2.729, -5.439], [-3.152, 5.444, -5.414], [-4.722, 2.729, -5.439], [0.0, 0.001, -5.423], [-1.569, 2.72, -5.412], [-11.01, 4.539, -4.759], [-12.582, 1.811, -4.75], [-7.859, 4.539, -4.756], [-9.432, 1.818, -4.762], [-4.723, 4.539, -4.756], [-6.291, 1.819, -4.766], [-1.572, 4.539, -4.759], [-3.149, 1.818, -4.762], [-11.009, 4.54, -2.798], [-12.582, 1.816, -2.798], [-7.864, 4.54, -2.798], [-9.436, 1.816, -2.798], [-4.718, 4.54, -2.798], [-6.291, 1.816, -2.798], [-1.573, 4.54, -2.798], [-3.145, 1.816, -2.798], [-9.436, 0.0, -2.226], [-11.009, 2.724, -2.226], [-6.291, 5.448, -2.226], [-7.864, 2.724, -2.226], [-3.145, 5.448, -2.226], [-4.718, 2.724, -2.226], [0.0, 0.0, -2.226], [-1.573, 2.724, -2.226], [-9.436, 0.0, -0.334], [-11.009, 2.724, -0.334], [-6.291, 5.448, -0.334], [-7.864, 2.724, -0.334], [-3.145, 5.448, -0.334], [-4.718, 2.724, -0.334], [0.0, 0.0, -0.334], [-1.573, 2.724, -0.334], [-11.009, 4.54, 0.334], [-12.582, 1.816, 0.334], [-7.864, 4.54, 0.334], [-9.436, 1.816, 0.334], [-4.718, 4.54, 0.334], [-6.291, 1.816, 0.334], [-1.573, 4.54, 0.334], [-3.145, 1.816, 0.334], [-11.009, 4.54, 2.3], [-12.582, 1.816, 2.3], [-7.864, 4.54, 2.3], [-9.436, 1.816, 2.3], [-4.718, 4.54, 2.3], [-6.291, 1.816, 2.3], [-1.573, 4.54, 2.3], [-3.145, 1.816, 2.3], [-9.436, 0.0, 2.872], [-11.009, 2.724, 2.872], [-6.291, 5.448, 2.872], [-7.864, 2.724, 2.872], [-3.145, 5.448, 2.872], [-4.718, 2.724, 2.872], [0.0, 0.0, 2.872], [-1.573, 2.724, 2.872], [-9.447, 0.011, 4.766], [-11.012, 2.734, 4.771], [-6.292, 5.458, 4.765], [-7.872, 2.727, 4.756], [-3.136, 5.459, 4.766], [-4.711, 2.727, 4.756], [-0.001, 0.007, 4.771], [-1.571, 2.734, 4.77], [-11.015, 4.548, 5.442], [-12.583, 1.823, 5.435], [-7.875, 4.543, 5.403], [-9.443, 1.827, 5.434], [-4.708, 4.544, 5.403], [-6.292, 1.839, 5.409], [-1.569, 4.548, 5.442], [-3.141, 1.827, 5.435], [-7.875, 4.55, 7.352], [-4.71, 4.549, 7.352], [-6.292, 1.86, 7.364], [-0.002, 1.829, 7.399], [-3.143, 1.837, 7.405], [-9.442, 1.837, 7.404], [-11.012, 4.557, 7.416], [-1.573, 4.557, 7.416], [-6.293, 0.025, 7.844], [-9.424, 5.464, 7.955], [-3.161, 0.016, 7.956], [-7.867, 2.751, 7.97], [-4.718, 2.75, 7.971], [-12.584, 0.026, 7.998], [-11.024, 2.737, 7.99], [-1.562, 2.737, 7.992], [-6.294, 0.046, 9.678], [-9.381, 5.469, 9.854], [-3.205, 5.469, 9.856], [-7.87, 2.766, 9.888], [-4.715, 2.764, 9.889], [-12.584, 0.033, 9.903], [-1.544, 2.739, 9.899], [-11.045, 2.739, 9.895], [-6.294, 1.786, 10.518], [-1.603, 4.58, 10.531], [-10.984, 4.579, 10.527], [-4.811, 4.599, 10.535], [-7.775, 4.6, 10.54], [-9.438, 1.83, 10.542], [-3.15, 1.827, 10.547], [-0.002, 1.814, 10.732], [-6.284, 5.301, 12.656], [-2.152, 5.323, 12.864], [-10.407, 5.318, 12.854], [-10.362, 2.798, 12.818], [-2.196, 2.804, 12.82], [-6.28, 2.704, 12.89], [-12.574, 1.809, 13.439], [-12.571, 4.402, 13.763], [-4.18, 1.71, 13.916], [-8.376, 1.711, 13.919], [-4.248, 4.342, 13.862], [-8.316, 4.337, 13.852], [-6.269, 0.828, 15.104], [-1.998, 1.027, 15.107], [-10.573, 1.01, 15.09], [-8.387, 5.346, 16.279], [-4.152, 5.353, 16.314], [-12.579, 5.339, 16.231], [-8.368, 2.814, 16.254], [-4.18, 2.82, 16.267], [-12.569, 2.795, 16.117], [-6.287, 1.838, 17.473], [-2.063, 1.841, 17.482], [-10.473, 1.804, 17.46], [-6.282, 4.394, 17.517], [-2.059, 4.382, 17.514], [-10.488, 4.328, 17.407], [-4.172, 0.876, 18.666], [-12.586, 0.933, 18.678], [-8.352, 0.945, 18.692], [-6.265, 5.428, 19.946], [-2.081, 5.439, 19.959], [-10.47, 5.391, 19.78], [-6.241, 2.868, 19.897], [-2.102, 2.874, 19.904], [-10.462, 2.822, 19.902], [-4.178, 1.83, 21.032], [-12.588, 1.853, 21.174], [-8.332, 1.854, 21.168], [-4.175, 4.464, 21.19], [-12.571, 4.425, 21.031], [-8.359, 4.427, 21.033], [-2.074, 0.943, 22.507], [-10.463, 0.586, 22.147], [-6.275, 0.929, 22.503]]}}], "run_times": ["structure search with the learned potential PET-MAD, 4 runs (183 to 204 atoms): 604 to 1,233 s each on 16 vCPUs (AMD EPYC, Intel Xeon).", "r²SCAN relaxation in our DFT code, 4 runs (183 to 204 atoms): 314 to 1,222 s each on 16 vCPUs (AMD EPYC).", "r²SCAN single point in our DFT code (184 atoms): 979 s on 16 vCPUs (AMD EPYC).", "r²SCAN single point in our DFT code, 3 runs (183 to 204 atoms): 254 to 330 s each on 16 vCPUs (AMD EPYC)."]}